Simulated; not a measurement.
{"formula": "Mn3Fe(PO4)6", "space_group": "R3", "property": "plasma frequency and Fermi velocity", "method": {"name": "r²SCAN+U (U = 1.7 eV on Mn and 2.5 eV on Fe)", "program": "The DFT code and BoltzTraP2 26.3.1", "known_error": "In our tests on 28 metals, its plasma frequencies missed the measured ones by 13% in the median and were mostly too high, most of all in the magnets Fe and FeSn, at 1.7 and 2.6 times the measured."}, "notes": ["BoltzTraP2 interpolated the bands from 690 irreducible k-points. The sums over the Fermi surface are at 300 K, without spin–orbit coupling. The plasma frequency is Drude's, unscreened. All electrons are taken to have one mean free path λ, which isn't calculated. Correlations that make electrons heavier are left out.", "These figures depend on the U, and this method can leave a real Mott insulator metallic.", "These are the figures of the magnetic order that is given, and can change much with that order.", "The remaining notes are on the crystal's structure and ground state.", "r²SCAN+U can choose the wrong magnetic order, or give one to a crystal that really has none."], "caution": "The crystal's structure or ground state is in some doubt; see the notes after the results.", "structure": {"cell": {"a": 8.092, "c": 21.516}, "sites": [["Mn", "3a", 0, 0, 0], ["Mn", "3a", 0, 0, 0.2114], ["Mn", "3a", 0, 0, 0.4919], ["Fe", "3a", 0, 0, 0.7055], ["P", "9b", 0.0016, 0.7171, 0.6018], ["P", "9b", 0.0029, 0.2842, 0.1015], ["O", "9b", -0.0018, 0.1915, 0.1641], ["O", "9b", 0.0081, 0.8114, 0.54], ["O", "9b", 0.0297, 0.1969, 0.4393], ["O", "9b", 0.0881, 0.2166, 0.0501], ["O", "9b", 0.0941, 0.226, 0.7555], ["O", "9b", 0.1658, 0.6973, 0.9311], ["O", "9b", 0.2012, 0.7562, 0.3203], ["O", "9b", 0.2031, 0.7588, 0.6165]], "relaxed_in": "r²SCAN+U (U = 1.7 eV on Mn and 2.5 eV on Fe)", "starting_structure": "a calculated one from the Alexandria database"}, "values": {"plasma_frequency_eV": 0.51, "rms_fermi_velocity_1e5_m_per_s": 0.52, "resistivity_times_mean_free_path_1e-16_ohm_m2": 107, "lowest_plasma_frequency_eV": 0.44, "highest_plasma_frequency_eV": 0.63, "resistivity_times_mean_free_path_along_best_axis_1e-16_ohm_m2": 74.8, "resistivity_times_mean_free_path_along_worst_axis_1e-16_ohm_m2": 135, "spin_polarisation_of_current_percent": 100}, "ground_state": {"method": "r²SCAN+U", "program": "dft", "energy_above_hull_meV_per_atom": 103, "magnetic_order": "ferromagnetic", "kind_of_order_is_decided_in_this_method": false}, "notes_on_the_results": {"notes": ["The plasma frequency is 0.44 eV in the ab plane and 0.63 along c, with a root mean square of 0.51.", "The resistivity times λ is 135 × 10⁻¹⁶ Ω m² in the ab plane and 74.8 along c, with a harmonic mean of 107.", "The mean plasma frequency is 0.51 eV for the majority spin and 0.02 eV for the minority spin, which add in squares. In these sums the two spins have 0.44 and 0.00 states per eV and atom. With one relaxation time, the current's spin polarisation is 100%, in favour of the majority spin.", "The remaining notes are on the crystal's structure and ground state.", "The magnetic order is undecided, since the lowest states are too close to rank with confidence.", "The Mn ions lie on a symmetry axis and, by a rough count from the net moment, may have their d level partly filled. Uniform strains that split it led to no clearly lower state, but no run started from a Jahn–Teller distortion that alternates from ion to ion. So r²SCAN+U could have missed a gap that needs such a distortion, or an order of the orbitals or charges.", "The ground state's Fermi level lies less than 0.1 eV below a gap of about 0.4 eV, with 1 hole between them for every 34 atoms.", "The crystal comes out as a metal with its U, which suits insulators: a U favours moments, and an order of charges or orbitals that would open a gap can be missed."]}, "run_times": {"this_property": ["r²SCAN+U single point with band energies, 8 runs (34 atoms, 6×6×6 k-mesh, spin-polarised): from 72 s (bands at 40 k-points) to 4.1 min (bands at 320 k-points) on 16 vCPUs (AMD EPYC), summing to 22 min.", "BoltzTraP2, band interpolation and Boltzmann transport, 4 runs (34 atoms, 19 bands): from 5 s (40 irreducible k-points) to 8 s (690 irreducible k-points) on 4 vCPUs (AMD EPYC), summing to 23 s.", "Together these used 5.8 vCPU-hours."]}}